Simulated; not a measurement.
{"formula": "FeCo3B4", "space_group": "Pm", "property": "relaxed structure and formation energy", "method": {"name": "r²SCAN", "program": "dft", "known_error": "On magnetic metals in our tests, it missed measured formation enthalpies by 0.08 eV per atom and volumes by 2% on average. Its competing phases and elements may have used one too. Put on one zero, their energies agreed within 0.13 meV per atom in nine of ten, but about one magnetic run in fifty ended in another state."}, "notes": ["A learned potential took the relaxation's first steps, and DFT finished it. No distortion of lower symmetry was looked for, except any that an order of spins or orbitals brings, so the crystal may be unstable against one.", "The hull is built from a list of measured and predicted phases of these elements, in the same method. Most of those were relaxed by a learned potential and then loosely by DFT, which in a few left the potential's cell as it was.", "In our tests the cohesive energies of 22 transition metals missed by 0.4 eV per atom on average, and a compound carries its elements' errors in proportion.", "The states at the Fermi level are averaged over about 0.1 eV.", "A label such as Co1 counts that element's sites, in the structure's order.", "Our list of phases has no other structure of this formula, so none was compared.", "r²SCAN puts the magnetic metals Cr, Fe and Co too low in energy beside many of their compounds, so one that has been made can seem unstable, most of all where that element is among its competing phases. In our tests, the formation energies of CoSb, Co₂P, Zr₂Co, HfCo₂, FeGe, FeSi and Cr₃Si lay about 0.1 to 0.2 eV per atom above measured ones, but those of Pt's alloys with Cr or Fe (CrPt₃, FePt, FePt₃ and Fe₃Pt) lay about as far below.", "r²SCAN can give a metal moments that are too large, or that the real one lacks, and can choose the wrong order."], "caution": "Some of these results are doubtful; see the notes after them.", "structure": {"cell": {"a": 3.922, "b": 3.012, "c": 5.2, "beta": 90.88}, "sites": [["Fe", "1a", 0, 0, 0], ["Co", "1a", 0.2437, 0, 0.4973], ["Co", "1b", 0.4954, 0.5, 0.1452], ["Co", "1b", 0.7457, 0.5, 0.643], ["B", "1a", 0.4973, 0, 0.8539], ["B", "1a", 0.7426, 0, 0.3585], ["B", "1b", 0.2551, 0.5, 0.7826], ["B", "1b", 0.9916, 0.5, 0.292]], "relaxed_in": "r²SCAN", "before_relaxation": {"source": "a calculated one from the Open Quantum Materials Database", "space_group": "Pm", "cell": {"a": 3.95, "b": 3.031, "c": 5.241, "beta": 90.23}, "sites": [["Fe", "1a", 0, 0, 0], ["Co", "1a", 0.248, 0, 0.4972], ["Co", "1b", 0.4976, 0.5, 0.142], ["Co", "1b", 0.7493, 0.5, 0.6434], ["B", "1a", 0.4969, 0, 0.8538], ["B", "1a", 0.749, 0, 0.3552], ["B", "1b", 0.2541, 0.5, 0.7845], ["B", "1b", 0.9937, 0.5, 0.2893]]}}, "values": {"formation_energy_eV_per_atom": -0.255, "energy_above_hull_meV_per_atom": 26, "cohesive_energy_eV_per_atom": 5.71, "band_gap_eV": 0.0, "states_at_fermi_level_per_eV_per_atom": 0.27, "unenhanced_sommerfeld_coefficient_mJ_per_K2_per_mol_of_atoms": 0.65, "density_g_per_cm3": 7.46, "volume_Å3_per_atom": 7.68, "magnetic_order": "ferrimagnetic", "kind_of_order_is_decided_in_this_method": false, "net_moment_μB_per_formula_unit": 1.03, "dimensions_of_bonding": 3, "is_polar": true, "nearest_neighbours_Å": {"B–B": 1.82, "Co–B": 2.07, "Fe–B": 2.1}, "neighbours": {"Fe": "7 B (2 at 2.10, 1 at 2.13 and 4 at 2.14 Å) and 8 Co at 2.56 to 2.80 Å", "Co1 and Co3": "7 B at 2.07 to 2.11 Å, 6 Co at 2.58 to 2.80 Å and 2 Fe at 2.58 to 2.80 Å", "Co2": "7 B at 2.08 to 2.14 Å, 4 Fe (2 at 2.56 and 2 at 2.61 Å) and 4 Co (2 at 2.58, 1 at 2.75 and 1 at 2.80 Å)", "B1, B3 and B4": "2 B at 1.82 to 1.83 Å (111 to 112° apart), 5 Co at 2.07 to 2.14 Å and 2 Fe at 2.10 to 2.14 Å", "B2": "2 B at 1.83 Å (111° apart), 6 Co (1 at 2.08, 3 at 2.10 and 2 at 2.11 Å) and 1 Fe at 2.13 Å"}, "shortest_distances_of_other_pairs_Å": {"Fe–Fe": 3.01}, "lowest_mixture_of_other_formulas": [{"formula": "CoB", "space_group": "Pnma", "share_of_atoms": 0.75, "formation_energy_eV_per_atom": -0.287, "structure_is_from": "the Materials Project"}, {"formula": "FeB", "space_group": "Cmcm", "share_of_atoms": 0.25, "formation_energy_eV_per_atom": -0.265, "structure_is_from": "the Materials Project"}], "energy_above_that_mixture_meV_per_atom": 26}, "notes_on_the_results": {"notes": ["The formation energy is relative to ferromagnetic bcc Fe, ferromagnetic fcc Co (lower in r²SCAN than its usual form) and α-rhombohedral B.", "The relaxed crystal is itself among the listed phases, one from OQMD.", "The magnetic order is undecided, since the lowest states are too close to rank with confidence.", "Its electrons could fill whole bands, but these overlap the next by at least 0.70 eV."]}, "run_times": {"relaxation_and_ground_state": ["The learned potential PET-OMat, first guess at the structure, which DFT may not use (8 atoms): 8 s on 4 vCPUs (AMD EPYC).", "r²SCAN single point, 2 runs (spin-polarised): 42 s (8 atoms, 144 k-points) and 81 s (16 atoms, 360 k-points, light settings) on 4 vCPUs (AMD EPYC 9R45).", "r²SCAN single point (32 atoms, 198 k-points, spin-polarised, light settings): 1.8 min on 16 vCPUs (AMD EPYC).", "r²SCAN single point, 3 runs (8 atoms, spin-polarised, light settings): from 30 s (630 k-points) to 43 s (640 k-points) on one H100 GPU, summing to 1.8 min.", "r²SCAN relaxation (8 atoms, 600 k-points, spin-polarised, 7 steps): 21 s on 16 vCPUs (AMD EPYC).", "r²SCAN relaxation, 3 runs (16 atoms, spin-polarised): from 62 s (288 k-points, 5 steps) to 93 s (288 k-points, 6 steps) on 4 vCPUs, summing to 3.9 min.", "r²SCAN single point, 17 runs: from 10 s (8 atoms, 700 k-points, light settings) to 3.1 min (16 atoms, 320 k-points, spin-polarised, light settings) on 4 vCPUs, summing to 24 min.", "r²SCAN single point, 3 runs (16 atoms, spin-polarised, light settings): from 4 s to 5 s (both of those: 360 k-points) on one H100 GPU, summing to 13 s.", "r²SCAN single point, 3 runs (16 atoms, 360 k-points, spin-polarised, light settings): 16 to 40 s each on 16 vCPUs (AMD EPYC), summing to 83 s.", "r²SCAN single point, with its SCF unconverged, 2 runs (8 atoms, 640 k-points, spin-polarised, light settings): 3.7 to 4.8 min each on 4 vCPUs (AMD EPYC 9R45).", "r²SCAN single point with band energies, 2 runs (8 atoms, 1,440 k-points, spin-polarised): 47 s (bands at 30 k-points) and 2.9 min (bands at 908 k-points) on 4 vCPUs (Intel Xeon).", "r²SCAN single point with band energies (8 atoms, 1,440 k-points, bands at 793 k-points, spin-polarised): 5 s on one H100 GPU.", "r²SCAN single point with band energies, 4 runs (8 atoms, 1,440 k-points, spin-polarised): from 14 s (bands at 15 k-points) to 25 s (bands at 793 k-points) on 16 vCPUs (AMD EPYC), summing to 87 s.", "Together these used 4.2 vCPU-hours and 2.1 min of an H100."]}}